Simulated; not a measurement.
{"formula": "NbTe4", "space_group": "P4/ncc", "property": "surface energy and work function", "of": {"face": "(1 0 1)", "termination": "Te (out of NbTe5), with Te at 0.25 Å, NbTe at 1.26 Å, NbTe4 (out of NbTe5) at 1.42 Å and Te at 1.67 Å beneath it as cut"}, "method": {"name": "r²SCAN+rVV10 on a slab", "program": "dft"}, "notes": ["The cut isn't flat, but goes round some atoms.", "The cut breaks 3.8 Nb–Te (2.81 to 2.92 Å), 3.8 Te–Te (2.97 Å) and 1.0 Nb–Nb (3.19 Å) bonds per nm², besides 1.9 Te–Te (3.36 Å) contacts, for the two new faces together.", "The slab is bare and stoichiometric. A learned potential (PET-OMat) chose its cut and starting positions, from which r²SCAN+rVV10 relaxed it, with its middle held.", "The values leave out spin–orbit coupling."], "caution": "Some of these results are doubtful; see the notes after them.", "structure": {"origin_choice": 2, "cell": {"a": 9.265, "c": 20.74}, "sites": [["Nb", "4c", 0.25, 0.25, 0.069], ["Nb", "4c", 0.25, 0.25, 0.2638], ["Nb", "4c", 0.25, 0.25, 0.4155], ["Te", "16g", 0.0062, 0.1653, 0.3354], ["Te", "16g", 0.011, 0.1569, 0.9969], ["Te", "16g", 0.0342, 0.1529, 0.6662]], "relaxed_in": "r²SCAN+rVV10", "starting_structure": "a calculated one from the Open Quantum Materials Database", "slab": {"atoms": 120, "thickness_A": 16.9, "surface_cell": {"a": 9.26, "b": 22.72, "gamma": 90.0}}}, "values": {"surface_energy_J_per_m2": null, "work_function_eV": null}, "ground_state": {"method": "r²SCAN+rVV10", "program": "dft", "energy_above_hull_meV_per_atom": 0, "magnetic_order": "none"}, "notes_on_the_results": {"notes": ["More than 3.5 Å below the face, neighbouring atoms move 0.5 Å against each other as the slab relaxes, so it may no longer be a piece of this crystal. So its figures are unreliable, and none is given as a value."], "on_the_method": {"known_error": "None applies, since it gives no value."}}, "run_times": {"this_property": ["The learned potential PET-OMat, first guess at the structure, which DFT may not use (60 atoms): 8 s on 4 vCPUs (Intel Xeon).", "The learned potential PET-OMat, screening and relaxations of candidate slabs, 6 runs: from 10 s (at most 112 atoms) to 5.6 min (at most 129 atoms, 7 faces) on 16 vCPUs, summing to 11 min.", "r²SCAN+rVV10 relaxation in a fixed cell (120 atoms, 6 k-points, cell with vacuum, 7 steps): 5.0 min on 16 vCPUs (AMD EPYC).", "r²SCAN+rVV10 relaxation in a fixed cell, 2 runs (120 atoms, 8 k-points, cell with vacuum): 14 s (6 steps) and 16 s (7 steps) on one H100 GPU.", "r²SCAN+rVV10 single point, 5 runs: from 5 s (60 atoms, 150 k-points) to 12 s (120 atoms, 18 k-points, cell with vacuum) on one H100 GPU, summing to 38 s.", "r²SCAN+rVV10 single point (120 atoms, 18 k-points, cell with vacuum): 5.2 min on 16 vCPUs (AMD EPYC).", "r²SCAN+rVV10 relaxation in a fixed cell (120 atoms, 8 k-points, cell with vacuum, 6 steps): 5.3 min on 16 vCPUs (AMD EPYC).", "r²SCAN+rVV10 single point (120 atoms, 18 k-points, cell with vacuum): 4.5 min on 16 vCPUs (AMD EPYC).", "Together these used 8.4 vCPU-hours and 67 s of an H100.", "These runs were for 4 cuts of its faces together."]}}